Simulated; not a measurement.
{"formula": "In7AlAs8", "space_group": "F-43m", "property": "point defect", "of": {"defect": "Mg on Al's site"}, "method": {"name": "DD-RSH-CAM supercell at one k-point, with the atoms held where r²SCAN+rVV10 left them after a search in PBEsol, and corrected for its size", "program": "VASP 6.6.1, with our DFT code for the band gap and the permittivities, and pydefect 0.10.1 for the correction", "known_error": "Four deep acceptors' levels were 0.4 to 1.2 eV deeper than measured."}, "notes": ["Those differ slightly, which adds to the error of any difference between the runs, and can by itself fail a check.", "Charges from +1 to −1 were calculated, in a supercell of 64 atoms whose images lie 12.1 Å apart. There, at one mean-value k-point, away from Γ, VASP relaxed six defect structures with PBEsol, and then, with r²SCAN+rVV10, the best at each charge that the defect held. A relaxation stops, often at its first step in the second functional, once it is predicted to gain under 4 meV more in the first or 8 meV in the second, and that gain is counted. One that runs out of steps may have up to 50 meV left. The size correction (after Kumagai and Oba) uses a static permittivity of 13.7, from our DFT code's perturbation theory with r²SCAN. That functional gives this crystal a direct gap of only 0.43 eV, so the permittivity is a rough one, from a coarse k-mesh that avoids the points of high symmetry.", "Only the nearest neighbours are listed, so longer bonds may be left out.", "A shallow level's depth isn't the hybrid's own, since the model takes its mass and permittivity from the study in r²SCAN."], "caution": "Some of these results are doubtful; see the notes after them.", "values": {"host_band_gap_eV": 0.78, "stable_charges": [0, -1], "transition_levels": [{"charges": "0/-1", "above_valence_band_eV": 0.04, "below_conduction_band_eV": 0.75, "kind": "shallow acceptor"}]}, "structure": {"cell": {"a": 12.055}, "sites": [["In", "4a", 0, 0, 0], ["In", "24g", 0.0007, 0.25, 0.25], ["Al", "4b", 0.5, 0.5, 0.5], ["As", "16e", 0.3804, 0.3804, 0.3804], ["As", "16e", 0.875, 0.875, 0.875]], "relaxed_in": "r²SCAN+rVV10", "starting_structure": "an ordered model of a disordered alloy, made by putting other elements into a structure from the Materials Project or the Crystallography Open Database and relaxing it with the learned potential PET-OMat"}, "ground_state": {"method": "r²SCAN+rVV10", "program": "our DFT code", "energy_above_hull_meV_per_atom": 8, "magnetic_order": "none"}, "notes_on_the_results": {"notes": ["VASP then ran DD-RSH-CAM on two of the defect's structures and on the perfect cell, with the atoms held. Those are the states that were stable in r²SCAN or might become so, and the hybrid hasn't tested any other charge. The valence-band top is the perfect cell's highest level, moved by r²SCAN's step from its k-point to the true top, and the gap of 0.8 eV is DD-RSH-CAM's by our DFT code. DD-RSH-CAM's share of exact exchange falls from 100% at short range to 8% at long range, which is the inverse of the crystal's electronic permittivity, and is half way between at 0.4 Å.", "As the Fermi level rises through the gap, the defect's charge goes from 0 to −1. (0/−1) is shallow: no deeper state of its hole was found, and a hydrogen-like model with a calculated band mass of 0.48 free-electron masses binds it by roughly 0.035 eV. No positive state was found to be stable in the gap.", "Counting from the valence-band top, the study from r²SCAN+rVV10's energies, in HSE06's gap of 0.7 eV, has (0/−1) shallow, about 0.035 eV from the valence-band top by a hydrogen-like model.", "At a charge of −1, it has 4 As at 2.60 Å, where Al had 4 As at 2.50 Å.", "In DD-RSH-CAM some of the charge is in a band at a charge of 0, so that state is left out.", "These further numbers aren't settled. A state at a charge of 0 isn't counted, since some of the charge is in a band. If it is counted, then by DD-RSH-CAM's own states, at 0 and −1, (0/−1) lies 0.12 eV above the valence-band top. The energy of so spread a hole depends on the cell. At its one k-point, the perfect crystal's highest filled level lies 0.14 eV below the valence-band top, and the hole gains up to 0.13 eV by exchange with itself.", "The remaining notes are on the crystal's structure and ground state.", "In r²SCAN+rVV10, a gap as narrow as this crystal's is often half the real one, or less."]}, "run_times": {"this_property": ["Our DFT code, r²SCAN DFPT permittivity and Born charges with their ground state (16 atoms, 5×5×5 k-mesh, 5×5×5 k-mesh for the density and further k-points of its own for the field's response): 87 s on 16 vCPUs (AMD EPYC).", "Our DFT code, RPA@r²SCAN dielectric matrix at one q-point with its ground state (16 atoms, 1 k-point, 1,827 empty bands, 150 eV screening cutoff): 40 s on 16 vCPUs (AMD EPYC).", "Our DFT code, DD-RSH-CAM single point (16 atoms, 4×4×4 k-mesh): 1.8 min on 16 vCPUs (AMD EPYC).", "Our DFT code, r²SCAN single point, 2 runs (16 atoms): 6 s (3×3×3 k-mesh) and 12 s (5×5×5 k-mesh) on 4 vCPUs (AMD EPYC).", "Our DFT code, r²SCAN single point with band energies (16 atoms, 4×4×4 k-mesh, bands at 32 k-points): 15 s on 16 vCPUs (AMD EPYC).", "Our DFT code, r²SCAN single point with band energies, 2 runs (16 atoms, 4×4×4 k-mesh): 10 s (bands at 2 k-points) and 15 s (bands at 4 k-points) on 4 vCPUs (AMD EPYC).", "Our DFT code, HSE06 single point (16 atoms, 4×4×4 k-mesh): 91 s on 16 vCPUs (AMD EPYC).", "Our DFT code, r²SCAN DFPT permittivity and Born charges with their ground state (16 atoms, 3×3×3 k-mesh): 1.9 min on 16 vCPUs (AMD EPYC).", "Our DFT code, r²SCAN DFPT Γ-point phonons with their ground state (16 atoms, 3×3×3 k-mesh): 11 min on 16 vCPUs (AMD EPYC).", "pydefect, finite-size charge corrections, 6 runs: 2 to 3 s each on 4 vCPUs (AMD EPYC), summing to 16 s.", "Its runs, timed or not, include those on the perfect crystal, and the semilocal search for the defect's structures."]}}